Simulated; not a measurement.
{"formula": "MnIr5Ga4", "space_group": "P4/mmm", "property": "Bader charges", "method": {"name": "r²SCAN, with Bader's analysis of the density", "program": "our DFT code", "known_error": "In our tests on over 100 crystals, our DFT code's and VASP's mean charges of an element differed by 0.01 e in the median, and by about 0.3 e at most, in perchlorates, where our DFT code's match a calculation with all the electrons."}, "notes": ["Sites are numbered by element in the order of the structure's list, and are given only where an element's atoms differ by 0.05 e or more.", "A Bader charge is not an oxidation state: in a salt it's usually smaller, and in an alloy it also counts how the atoms share the space.", "Our own script averages the atoms' charges, and gives any maximum of the density on a bond between two like atoms of a non-metal or metalloid to those atoms.", "Electrons between the atoms, as in an electride, count as an atom's unless the density has a maximum there.", "The values leave out spin–orbit coupling.", "The remaining notes are on the crystal's structure and ground state.", "r²SCAN can give a metal moments that are too large, or that the real one lacks, and can choose the wrong order."], "structure": {"cell": {"a": 3.034, "c": 15.102}, "sites": [["Mn", "1a", 0, 0, 0], ["Ir", "1d", 0.5, 0.5, 0.5], ["Ir", "2h", 0.5, 0.5, 0.1043], ["Ir", "2h", 0.5, 0.5, 0.3017], ["Ga", "2g", 0, 0, 0.1974], ["Ga", "2g", 0, 0, 0.3994]], "relaxed_in": "r²SCAN", "starting_structure": "a calculated one from the Alexandria database"}, "values": {"mean_charges_e": {"Mn": 0.97, "Ir": -0.9, "Ga": 0.89}, "charges_of_unlike_sites_e": {"Ir1": -0.87, "Ir2": -0.95, "Ir3": -0.87}, "mean_basin_volumes_Å3": {"Mn": 9.5, "Ir": 18.1, "Ga": 9.7}}, "ground_state": {"method": "r²SCAN", "program": "our DFT code", "energy_above_hull_meV_per_atom": 22, "magnetic_order": "antiferromagnetic"}, "run_times": {"this_property": ["Our DFT code, r²SCAN single point with Bader charges (20 atoms, 338 k-points, spin-polarised): 91 s on 16 vCPUs (AMD EPYC)."]}}